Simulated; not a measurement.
{"material": "amorphous Zr₀.₈Si₀.₂O₂ on monolayer WS₂", "family": "amorphous insulators on monolayer channels", "design": {"channel": "WS2", "host": "Zr", "guest": "Si", "share": 0.2, "nitrogen": 0}, "what": "one cell of amorphous Zr₀.₈Si₀.₂O₂", "formula": "Zr28O70Si7", "method": "Quenched from the melt with the learned potential PET-MAD, which also gave the vibrations, and relaxed with its cell in r²SCAN (our DFT code). The gap with vibrations is from one snapshot, so its difference from the gap at rest is noisy. A gap is at Γ. It passes over one filled level for every 20 anions, and up to as many empty ones that are spread over fewer than ten atoms. The optical permittivity is from r²SCAN in VASP.", "check_against_measurements": {"summary": "This method failed its check, against 20 barriers for holes by photoemission on MoS₂ and WS₂ of one or more layers. A change of insulator was 1.31 eV off (root mean square), where 0.5 was allowed and predicting no change gives 1.28. The values were 1.0 eV off, and the worst, one each of TiO₂ and ZnO, 2.5 eV. Three changes of channel on silica were 0.95 eV off, against 0.57. Six conduction edges by internal photoemission were from 0.4 eV too low to 1.4 eV too high. These figures are from before hydrogen was tethered to the anions in the melt. The channel's gap, which the barrier for electrons subtracts, is unchecked, as are the density, the permittivity and the bonds.", "properties": {}}, "caveats": ["By our own rule, a cell is partly crystallised if its cations' strongest Bragg peak is over half a perfect crystal's. Glassy ones have 0.15 to 0.4 of it, and some lie between.", "The hybrid's gaps of these glasses can miss those of real films by about 2 eV either way. Silica's is 9.9 eV against a measured 8.9 (Afanas'ev and Stesmans, 2000)."], "quench_ps": 13.8, "partly_crystallised": false, "density_g_cm3": 4.665, "optical_permittivity_zz": 4.029, "gap_ev": {"r2scan": 4.486, "hse06": 5.59, "dielectric_dependent_pbe0": 6.344, "dielectric_dependent_pbe0_with_vibrations": 5.968}, "cations": {"Si": {"anions_around": 4.143, "median_bond_angstrom": 1.642}, "Zr": {"anions_around": 6.5, "median_bond_angstrom": 2.132}}, "largest_force_left_ev_angstrom": 0.052, "structure_from_learned_potential": {"lattice_angstrom": [[11.158, 0.0, 0.0], [0.0, 11.158, 0.0], [0.0, 0.0, 11.158]], "sites_fractional": [["O", 0.2071, 0.0073, 0.0608], ["Zr", 0.0293, 0.9911, 0.6102], ["Zr", 0.3498, 0.9562, 0.172], ["O", 0.0741, 0.7476, 0.4018], ["Si", 0.1432, 0.7736, 0.815], ["O", 0.0302, 0.3911, 0.3295], ["O", 0.4121, 0.3619, 0.1407], ["Si", 0.7998, 0.1887, 0.0836], ["O", 0.4152, 0.6337, 0.7573], ["O", 0.7235, 0.5053, 0.7472], ["Zr", 0.8888, 0.7539, 0.4225], ["O", 0.2972, 0.4646, 0.3081], ["O", 0.7938, 0.7482, 0.7672], ["Zr", 0.8272, 0.4324, 0.4042], ["O", 0.1078, 0.5896, 0.1967], ["O", 0.27, 0.6409, 0.4448], ["O", 0.1146, 0.1625, 0.2365], ["O", 0.6752, 0.2861, 0.6833], ["O", 0.8888, 0.55, 0.0272], ["Zr", 0.4138, 0.7042, 0.9425], ["O", 0.8421, 0.0857, 0.1836], ["O", 0.6546, 0.4464, 0.4054], ["Zr", 0.0001, 0.4292, 0.1383], ["O", 0.7798, 0.7385, 0.0418], ["O", 0.0976, 0.8902, 0.7413], ["O", 0.3107, 0.5112, 0.9442], ["O", 0.2062, 0.8595, 0.2362], ["Zr", 0.5144, 0.2678, 0.0195], ["O", 0.4401, 0.8636, 0.0485], ["O", 0.3094, 0.7859, 0.5954], ["O", 0.1752, 0.3755, 0.1213], ["Zr", 0.4124, 0.8727, 0.7085], ["Zr", 0.2558, 0.2696, 0.5957], ["Zr", 0.582, 0.8479, 0.3989], ["O", 0.7477, 0.0517, 0.588], ["O", 0.1808, 0.4567, 0.548], ["O", 0.9771, 0.9119, 0.1168], ["O", 0.5977, 0.1571, 0.8904], ["Zr", 0.0373, 0.2129, 0.4009], ["O", 0.5212, 0.8225, 0.8404], ["Zr", 0.1176, 0.5509, 0.3989], ["O", 0.4083, 0.8778, 0.3461], ["O", 0.9247, 0.2718, 0.1008], ["O", 0.9528, 0.0557, 0.4379], ["O", 0.9312, 0.0897, 0.7347], ["O", 0.763, 0.9178, 0.3452], ["Zr", 0.5514, 0.9827, 0.9348], ["Si", 0.2666, 0.3947, 0.8673], ["O", 0.4578, 0.623, 0.1179], ["O", 0.715, 0.7481, 0.4925], ["Zr", 0.5329, 0.4921, 0.7597], ["Zr", 0.763, 0.6353, 0.8895], ["O", 0.424, 0.0974, 0.041], ["O", 0.2599, 0.7, 0.0643], ["Zr", 0.7882, 0.8941, 0.1554], ["Zr", 0.2394, 0.8298, 0.4249], ["O", 0.1236, 0.3831, 0.8508], ["Zr", 0.2845, 0.5934, 0.6283], ["O", 0.8691, 0.3192, 0.7966], ["O", 0.4589, 0.4964, 0.5737], ["Zr", 0.2728, 0.1023, 0.9101], ["Zr", 0.4811, 0.4733, 0.4038], ["O", 0.0865, 0.146, 0.9354], ["O", 0.9057, 0.8614, 0.5718], ["O", 0.2112, 0.1687, 0.7431], ["Zr", 0.2838, 0.2807, 0.25], ["Zr", 0.7716, 0.0894, 0.4185], ["O", 0.3272, 0.4037, 0.7318], ["O", 0.3892, 0.1507, 0.5392], ["Si", 0.7839, 0.3817, 0.695], ["O", 0.6876, 0.9698, 0.7969], ["O", 0.4589, 0.2911, 0.3722], ["Zr", 0.0319, 0.0845, 0.0966], ["Si", 0.453, 0.1477, 0.4078], ["O", 0.0683, 0.7562, 0.939], ["Si", 0.8159, 0.6182, 0.1436], ["Zr", 0.7479, 0.1401, 0.7823], ["Zr", 0.0331, 0.235, 0.7855], ["O", 0.6761, 0.2563, 0.1073], ["O", 0.2844, 0.8076, 0.8485], ["O", 0.8459, 0.2514, 0.3817], ["O", 0.1743, 0.974, 0.5048], ["Zr", 0.7321, 0.8676, 0.6498], ["O", 0.9324, 0.5827, 0.4487], ["O", 0.5765, 0.0668, 0.396], ["Zr", 0.2891, 0.5284, 0.1298], ["O", 0.6752, 0.5797, 0.1641], ["O", 0.2169, 0.2596, 0.4174], ["O", 0.5294, 0.3853, 0.8914], ["O", 0.5884, 0.6126, 0.9014], ["Si", 0.5659, 0.6634, 0.205], ["O", 0.6176, 0.7996, 0.2174], ["O", 0.5195, 0.6471, 0.3433], ["O", 0.8622, 0.5028, 0.2337], ["O", 0.1503, 0.6531, 0.7327], ["O", 0.3982, 0.0233, 0.8056], ["O", 0.0699, 0.2191, 0.5863], ["O", 0.3222, 0.2742, 0.9325], ["Zr", 0.0996, 0.7641, 0.1162], ["O", 0.8612, 0.4043, 0.5784], ["O", 0.831, 0.132, 0.954], ["O", 0.6673, 0.9779, 0.0663], ["O", 0.8756, 0.7255, 0.2338], ["O", 0.3685, 0.1086, 0.2881], ["O", 0.5511, 0.8782, 0.5842]]}, "structure_after_r2scan": {"lattice_angstrom": [[11.03, 0.232, 0.231], [0.232, 11.33, -0.215], [0.231, -0.215, 11.039]], "sites_fractional": [["O", 0.2161, 0.0217, 0.0736], ["Zr", 0.0165, 0.9671, 0.6259], ["Zr", 0.3498, 0.9646, 0.1839], ["O", 0.073, 0.7462, 0.3714], ["Si", 0.1275, 0.7745, 0.8454], ["O", 0.0308, 0.392, 0.3248], ["O", 0.4282, 0.3674, 0.1511], ["Si", 0.8122, 0.2148, 0.0486], ["O", 0.4075, 0.6377, 0.7672], ["O", 0.7041, 0.477, 0.6687], ["Zr", 0.884, 0.7557, 0.404], ["O", 0.2862, 0.4532, 0.325], ["O", 0.8113, 0.7047, 0.7368], ["Zr", 0.8276, 0.4329, 0.3532], ["O", 0.1224, 0.5756, 0.1952], ["O", 0.2562, 0.6414, 0.4515], ["O", 0.1076, 0.1704, 0.2608], ["O", 0.7447, 0.2425, 0.6288], ["O", 0.8936, 0.549, 0.9944], ["Zr", 0.4023, 0.7118, 0.9526], ["O", 0.8481, 0.0808, 0.0909], ["O", 0.6542, 0.4554, 0.3978], ["Zr", 0.0292, 0.4309, 0.1009], ["O", 0.7774, 0.7437, 0.0353], ["O", 0.067, 0.8821, 0.7725], ["O", 0.3038, 0.5164, 0.9652], ["O", 0.2094, 0.8808, 0.2543], ["Zr", 0.5157, 0.2709, 0.0093], ["O", 0.4374, 0.8683, 0.0526], ["O", 0.2947, 0.7793, 0.6101], ["O", 0.1962, 0.3631, 0.1284], ["Zr", 0.404, 0.8579, 0.7202], ["Zr", 0.2428, 0.287, 0.6143], ["Zr", 0.5868, 0.8788, 0.4066], ["O", 0.737, 0.0144, 0.5984], ["O", 0.1638, 0.4693, 0.5554], ["O", 0.9882, 0.9216, 0.1575], ["O", 0.6007, 0.141, 0.882], ["Zr", 0.0225, 0.2416, 0.4328], ["O", 0.5253, 0.8138, 0.8441], ["Zr", 0.1097, 0.5466, 0.3964], ["O", 0.409, 0.8818, 0.3668], ["O", 0.9325, 0.2804, 0.1006], ["O", 0.9476, 0.0815, 0.4759], ["O", 0.9353, 0.0967, 0.7355], ["O", 0.7706, 0.9382, 0.3351], ["Zr", 0.5548, 0.9745, 0.9424], ["Si", 0.2537, 0.4027, 0.8918], ["O", 0.4902, 0.6185, 0.0769], ["O", 0.7099, 0.7577, 0.4772], ["Zr", 0.53, 0.4926, 0.7507], ["Zr", 0.7985, 0.5692, 0.8333], ["O", 0.4266, 0.1085, 0.0443], ["O", 0.2763, 0.7065, 0.1041], ["Zr", 0.7969, 0.8953, 0.139], ["Zr", 0.242, 0.8225, 0.4306], ["O", 0.1051, 0.3913, 0.9107], ["Zr", 0.2677, 0.5959, 0.6387], ["O", 0.8885, 0.3943, 0.7619], ["O", 0.4396, 0.4909, 0.5763], ["Zr", 0.2716, 0.1138, 0.919], ["Zr", 0.4773, 0.4614, 0.4023], ["O", 0.0799, 0.142, 0.9481], ["O", 0.9056, 0.8436, 0.568], ["O", 0.2016, 0.1889, 0.7632], ["Zr", 0.2758, 0.279, 0.2637], ["Zr", 0.7725, 0.101, 0.4412], ["O", 0.2921, 0.4188, 0.748], ["O", 0.3827, 0.1642, 0.5583], ["Si", 0.8071, 0.3707, 0.6422], ["O", 0.7155, 0.9462, 0.8166], ["O", 0.4603, 0.2865, 0.3803], ["Zr", 0.0388, 0.0885, 0.1196], ["Si", 0.446, 0.1519, 0.4243], ["O", 0.0674, 0.7555, 0.9793], ["Si", 0.8241, 0.6256, 0.1159], ["Zr", 0.7456, 0.1152, 0.7663], ["Zr", 0.0155, 0.2433, 0.8072], ["O", 0.6807, 0.2699, 0.09], ["O", 0.2688, 0.8128, 0.8678], ["O", 0.832, 0.2426, 0.3526], ["O", 0.1653, 0.9589, 0.5245], ["Zr", 0.7261, 0.8381, 0.6602], ["O", 0.9152, 0.5861, 0.4285], ["O", 0.574, 0.0718, 0.4165], ["Zr", 0.3195, 0.5295, 0.1534], ["O", 0.6926, 0.5809, 0.1723], ["O", 0.2078, 0.2626, 0.4356], ["O", 0.5324, 0.368, 0.8628], ["O", 0.6269, 0.5848, 0.8695], ["Si", 0.5661, 0.6544, 0.195], ["O", 0.604, 0.7849, 0.242], ["O", 0.4672, 0.602, 0.2919], ["O", 0.8874, 0.5096, 0.1997], ["O", 0.1363, 0.6535, 0.7602], ["O", 0.3916, 0.0132, 0.8147], ["O", 0.061, 0.2548, 0.6174], ["O", 0.3261, 0.2828, 0.9351], ["Zr", 0.1015, 0.7641, 0.158], ["O", 0.8908, 0.3825, 0.521], ["O", 0.8335, 0.2186, 0.9013], ["O", 0.6476, 0.9736, 0.0882], ["O", 0.8904, 0.7263, 0.213], ["O", 0.3677, 0.1093, 0.3052], ["O", 0.5438, 0.869, 0.5958]]}, "run_times": ["r²SCAN and HSE06 on the channel in our DFT code, 2 runs (3 to 12 atoms): 22 to 28 s each on 16 vCPUs (AMD EPYC, Intel Xeon).", "melt, quench and vibrations of the glass with PET-MAD, 6 runs (105 atoms): 1,976 to 2,163 s each on 4 vCPUs (AMD EPYC).", "r²SCAN relaxation of the glass in our DFT code, 6 runs (105 atoms): 172 to 545 s each on 16 vCPUs (AMD EPYC, Intel Xeon).", "levels of the glass in our DFT code, once with HSE06 and twice with dielectric-dependent PBE0, 6 runs (105 atoms): 219 to 463 s each on 16 vCPUs (AMD EPYC, Intel Xeon).", "melt and quench of the film with PET-MAD, 16 runs (132 atoms): 818 to 2,270 s each on 4 vCPUs (AMD EPYC, Intel Xeon).", "relaxation of the sheet on the film with PET-MAD and D3, 16 runs (168 atoms): 542 to 811 s each on 4 vCPUs (AMD EPYC).", "r²SCAN+rVV10 relaxation of the stack in our DFT code, 16 runs (168 atoms): 67 to 172 s each on 16 vCPUs (AMD EPYC, Intel Xeon)."]}